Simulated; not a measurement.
{"formula": "RbInVCl6", "space_group": "P-31c", "property": "band gap", "method": {"name": "HSE06, without phonons or spin–orbit coupling", "program": "dft", "known_error": "In our tests on 44 magnetic insulators of 3d metals, HSE06 missed the measured gap, mostly an edge of absorption, by 0.7 eV on average, and was usually too wide."}, "notes": ["Whether the gap is direct is judged in the zone of the magnetic cell, which is twice as large as the crystal's primitive cell and folds its bands.", "Excitations within a partly filled d shell can absorb light far below this gap.", "HSE06 with spin–orbit coupling isn't set up here for magnets.", "Spin–orbit coupling, which is left out, may change this gap.", "The remaining notes are on the crystal's structure and ground state.", "r²SCAN+U+rVV10 can choose the wrong magnetic order, or give one to a crystal that really has none."], "values": {"band_gap_eV": 2.96, "gap_type": "direct", "least_direct_gap_eV": 2.96, "band_gap_with_spin_orbit_eV": null, "sizes_of_the_largest_moments_within_atomic_spheres_μB": {"V": 2.49}}, "structure": {"cell": {"a": 6.488, "c": 14.495}, "sites": [["Rb", "2b", 0, 0, 0], ["In", "2c", "1/3", "2/3", 0.25], ["V", "2d", "2/3", "1/3", 0.25], ["Cl", "12i", 0.0048, 0.3681, 0.6515]], "relaxed_in": "r²SCAN+U+rVV10 (U = 1 eV on V)", "starting_structure": "a calculated one from the Alexandria database"}, "ground_state": {"method": "r²SCAN+U+rVV10", "program": "dft", "energy_above_hull_meV_per_atom": 13, "band_gap_eV": 2.21, "magnetic_order": "antiferromagnetic"}, "run_times": {"this_property": ["HSE06 single point with band energies (36 atoms, 9 k-points, bands at 9 k-points, spin-polarised): 4.4 min on 32 vCPUs (Intel Xeon)."]}}